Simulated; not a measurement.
{"material": "amorphous Si₆₉Al₂₅La₆ oxynitride with 55% N", "family": "silicate glasses and oxynitrides", "design": {"base": "Si", "second": "La", "second_percent": 6, "third": "Al", "third_percent": 25, "fourth": null, "fourth_percent": 0, "nitrogen": 55}, "nominal_atomic_percent": {"Al": 10.22, "La": 2.45, "N": 32.52, "O": 26.61, "Si": 28.2}, "method": "One cell of this glass, which learned potentials quenched from the melt and DFT then relaxed. One cell's values scatter about the glass's. Springs kept the hot anions from pairing. So fast a quench leaves more disorder than a real glass has, and the composition may really crystallise or unmix. VASP then calculated the cells in r²SCAN+rVV10 at one k-point, without spin. A cell counts as relaxed if no force is over 0.15 eV/Å. A learned potential proposes how the ions follow a strain or a field, and directions in which it slides are pinned. That can leave one cell's modulus a fifth too high. The moduli are Voigt's averages, an upper bound. Neighbours are counted within 1.32 times the cation's usual distance to its three nearest anions, and their means are over the cations. The mean bond length averages each kind of bond's median. The formation energy is from the elements' crystals and molecules, whose runs had their own cutoff and k-meshes, with no correction. The electrons' responses are plain r²SCAN's. The spectrum is of independent electrons on a finer mesh, with the empty bands raised by HSE06's shift. Tauc's line is fitted where α is 30,000 to 200,000 per cm, and no gap is given where it ends well below the cells' lowest transitions. The index is at 633 nm, from ε∞ in a finite field, with that spectrum's dispersion.", "check_against_measurements": {"summary": "Against measurements on dense films and bulk glasses of oxides and oxynitrides, this method's mean error, and its root-mean-square error in a change, were: density 1% low and 5% (45 cases); Young's modulus 18% low and 21% (29 cases); index 1% high and 3% (34 cases); dielectric constant κ 3% low and 37% (76 cases); Tauc gap 13% low and 23% (31 cases, and 1 with no value). Over amorphous materials of all sorts, they were 1% high and 2% for 50 bond lengths, and 1% high and 13% for 53 coordination numbers. No formation energy or thermal conductivity was compared.", "properties": {"density": {"bar": "met", "least_change_taken_as_resolved": "12%"}, "Young's modulus": {"bar": "missed, with an error in a change of 21% (23% among films), against a bar of 11% and 64% for predicting no change", "least_change_taken_as_resolved": "26%"}, "refractive index": {"bar": "missed, with an error in a change of 4.1% among films, against a bar of 3.5% and 19% for predicting no change", "least_change_taken_as_resolved": "7%"}, "dielectric constant κ": {"bar": "missed, with an error in a change of 37% (45% among films), against a bar of 15% and 90% for predicting no change", "least_change_taken_as_resolved": "57%"}, "Tauc gap": {"bar": "missed, with an error in a change of 23%, against a bar of 9% and 39% for predicting no change", "least_change_taken_as_resolved": "26%"}, "mean bond length": {"bar": "missed, with an error in a change of 2.7% among films, against a bar of 2% and 22% for predicting no change", "least_change_taken_as_resolved": "4%"}, "mean coordination number": {"bar": "missed, with an error in a change of 13% (15% among films), against a bar of 10% and 69% for predicting no change", "least_change_taken_as_resolved": "17%"}}}, "atoms_in_the_cell": {"Al": 11, "La": 2, "N": 33, "O": 28, "Si": 29}, "density_g_per_cm3": 3.126, "youngs_modulus_gpa": 159.389, "mean_coordination": 4.286, "mean_bond_length_angstrom": 1.827, "formation_energy_ev_per_atom": -1.945, "bulk_modulus_gpa": 110.724, "shear_modulus_gpa": 63.245, "failures": [], "structure_from_the_learned_potential": {"cubic_cell_side_angstrom": 10.687, "positions_angstrom": {"Al": [[8.951, 10.315, 7.419], [9.951, 1.126, 10.001], [3.203, 6.502, 7.583], [4.123, 2.973, 6.306], [6.676, 0.223, 9.235], [3.075, 8.704, 5.077], [2.023, 1.011, 9.558], [8.046, 2.43, 2.738], [6.94, 7.887, 1.397], [0.077, 0.561, 2.554], [3.576, 3.988, 9.465]], "La": [[8.471, 5.338, 7.43], [5.663, 10.291, 3.661]], "N": [[9.686, 2.119, 3.394], [8.255, 0.765, 5.743], [5.733, 7.661, 9.698], [0.168, 3.584, 6.999], [1.459, 1.773, 3.134], [5.369, 1.809, 5.268], [4.907, 4.258, 0.008], [3.446, 8.481, 3.281], [1.349, 10.077, 9.998], [2.566, 2.657, 5.498], [6.577, 6.153, 0.854], [7.493, 3.497, 1.22], [7.321, 3.79, 9.158], [1.861, 7.823, 7.966], [2.97, 10.616, 4.403], [1.158, 9.511, 2.282], [4.161, 7.189, 6.046], [9.978, 10.136, 3.872], [5.26, 8.564, 1.575], [10.448, 5.546, 8.984], [2.316, 4.945, 7.055], [5.168, 10.396, 10.16], [6.358, 6.615, 4.902], [0.427, 1.14, 5.69], [9.883, 1.022, 8.209], [7.576, 9.608, 8.422], [0.324, 7.89, 10.542], [0.652, 4.484, 4.373], [0.139, 6.331, 6.428], [1.3, 8.575, 5.306], [7.939, 1.17, 10.377], [9.924, 0.009, 0.925], [4.814, 4.373, 5.301]], "O": [[3.472, 1.8, 10.146], [5.461, 1.803, 1.106], [10.636, 7.213, 3.624], [7.576, 0.716, 2.367], [7.974, 5.239, 2.946], [1.844, 1.617, 7.971], [9.265, 5.836, 0.708], [5.21, 3.606, 2.756], [3.567, 0.145, 1.664], [9.996, 8.915, 7.109], [1.863, 4.073, 10.03], [6.814, 7.278, 7.343], [9.7, 3.113, 10.348], [4.288, 6.125, 3.322], [4.666, 3.306, 8.001], [7.218, 2.927, 4.226], [8.869, 6.055, 4.997], [6.344, 1.386, 7.987], [7.74, 9.248, 0.663], [5.791, 9.272, 5.632], [3.885, 6.491, 0.898], [8.455, 7.132, 9.284], [7.104, 3.326, 6.679], [7.715, 7.852, 3.01], [3.243, 8.434, 10.214], [4.01, 5.78, 9.03], [0.877, 1.808, 10.656], [0.445, 3.864, 1.696]], "Si": [[1.505, 3.914, 5.844], [8.202, 0.037, 1.002], [0.367, 1.825, 7.288], [8.052, 2.904, 10.345], [0.434, 9.447, 0.63], [4.802, 8.793, 10.557], [9.878, 6.659, 10.087], [0.6, 8.017, 6.758], [1.765, 8.472, 9.529], [7.867, 5.256, 1.324], [5.872, 7.747, 6.081], [0.351, 8.815, 3.877], [4.775, 5.964, 4.838], [1.929, 1.287, 4.719], [6.312, 2.983, 8.124], [7.147, 8.056, 8.815], [7.062, 1.945, 5.737], [5.636, 3.413, 1.204], [10.525, 6.003, 4.751], [5.535, 3.263, 4.279], [9.684, 0.841, 4.794], [5.095, 6.021, 10.509], [4.19, 7.357, 2.243], [4.374, 0.849, 0.403], [0.44, 3.162, 3.188], [7.718, 6.522, 3.914], [0.694, 5.136, 7.685], [2.753, 9.96, 2.788], [0.64, 3.425, 0.144]]}}, "structure_relaxed_by_dft": {"cubic_cell_side_angstrom": 10.689, "positions_angstrom": {"Al": [[8.949, 10.319, 7.414], [9.938, 1.14, 9.999], [3.21, 6.506, 7.593], [4.115, 2.976, 6.319], [6.678, 0.221, 9.231], [3.068, 8.697, 5.068], [2.019, 1.019, 9.548], [8.038, 2.435, 2.746], [6.951, 7.897, 1.415], [0.077, 0.56, 2.557], [3.592, 3.981, 9.484]], "La": [[8.48, 5.347, 7.421], [5.65, 10.294, 3.65]], "N": [[9.69, 2.117, 3.386], [8.263, 0.772, 5.766], [5.738, 7.662, 9.682], [0.175, 3.581, 7.007], [1.462, 1.767, 3.132], [5.364, 1.821, 5.29], [4.912, 4.264, 0.023], [3.442, 8.48, 3.269], [1.369, 10.079, 10.006], [2.569, 2.657, 5.497], [6.573, 6.167, 0.854], [7.479, 3.495, 1.226], [7.333, 3.805, 9.157], [1.859, 7.826, 7.966], [2.97, 10.609, 4.406], [1.146, 9.517, 2.29], [4.163, 7.21, 6.042], [9.959, 10.137, 3.869], [5.267, 8.57, 1.574], [10.466, 5.527, 9.01], [2.316, 4.96, 7.045], [5.173, 10.401, 10.16], [6.362, 6.606, 4.913], [0.426, 1.141, 5.678], [9.883, 1.021, 8.209], [7.586, 9.611, 8.426], [0.321, 7.897, 10.539], [0.648, 4.478, 4.376], [0.118, 6.329, 6.444], [1.29, 8.569, 5.304], [7.935, 1.174, 10.379], [9.929, 0.023, 0.921], [4.807, 4.378, 5.31]], "O": [[3.47, 1.804, 10.146], [5.451, 1.796, 1.115], [10.617, 7.214, 3.631], [7.57, 0.72, 2.37], [7.966, 5.229, 2.945], [1.846, 1.598, 7.951], [9.258, 5.834, 0.715], [5.203, 3.598, 2.772], [3.556, 0.135, 1.656], [9.993, 8.921, 7.104], [1.878, 4.069, 10.014], [6.836, 7.279, 7.34], [9.687, 3.112, 10.357], [4.319, 6.13, 3.312], [4.67, 3.31, 8.011], [7.218, 2.925, 4.238], [8.871, 6.037, 5.0], [6.354, 1.396, 7.988], [7.754, 9.25, 0.676], [5.837, 9.277, 5.618], [3.878, 6.507, 0.888], [8.467, 7.124, 9.284], [7.114, 3.332, 6.683], [7.723, 7.842, 3.021], [3.257, 8.436, 10.196], [4.022, 5.774, 9.028], [0.868, 1.819, 10.63], [0.448, 3.857, 1.682]], "Si": [[1.512, 3.912, 5.847], [8.205, 0.045, 1.003], [0.361, 1.822, 7.279], [8.039, 2.91, 10.35], [0.437, 9.458, 0.627], [4.813, 8.793, 10.551], [9.884, 6.651, 10.094], [0.594, 8.014, 6.762], [1.769, 8.475, 9.531], [7.853, 5.259, 1.321], [5.885, 7.752, 6.082], [0.334, 8.817, 3.88], [4.775, 5.966, 4.841], [1.936, 1.289, 4.722], [6.32, 2.997, 8.131], [7.161, 8.057, 8.816], [7.056, 1.936, 5.758], [5.626, 3.408, 1.219], [10.528, 5.998, 4.76], [5.536, 3.265, 4.296], [9.677, 0.839, 4.796], [5.093, 6.022, 10.506], [4.195, 7.36, 2.234], [4.367, 0.842, 0.402], [0.443, 3.161, 3.178], [7.72, 6.507, 3.925], [0.698, 5.131, 7.694], [2.745, 9.959, 2.792], [0.634, 3.439, 0.122]]}}, "run_times": ["melt and quench on the learned potential PET-MAD-S 1.6 (with VASP's single points, to correct its pressure), 6 runs (98 to 103 atoms): 6,658 to 10,294 s each on 4 vCPUs (AMD EPYC).", "r²SCAN+rVV10 relaxation in VASP, 6 runs (98 to 103 atoms): 200 to 528 s each on 16 vCPUs (AMD EPYC, Intel Xeon).", "r²SCAN response to a field in VASP, 4 runs (98 to 103 atoms): 712 to 1,499 s each on 16 vCPUs (AMD EPYC, Intel Xeon).", "r²SCAN+rVV10 force constants in VASP, 4 runs (98 to 103 atoms): 482 to 870 s each on 16 vCPUs (AMD EPYC, Intel Xeon).", "r²SCAN+rVV10 elastic constants in VASP, 5 runs (98 to 103 atoms): 563 to 811 s each on 16 vCPUs (AMD EPYC, Intel Xeon).", "HSE06 levels in VASP, 4 runs (98 to 103 atoms): 73 to 141 s each on 16 vCPUs (AMD EPYC, Intel Xeon).", "r²SCAN optical spectrum in VASP, 4 runs (98 to 103 atoms): 336 to 781 s each on 16 vCPUs (AMD EPYC, Intel Xeon).", "r²SCAN+rVV10 elastic constants in VASP, with no result: 893 s on 16 vCPUs (AMD EPYC)."]}